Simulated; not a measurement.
{"film": "amorphous In–Ga oxide (In:Ga = 1:2)", "defect": "one added H", "method": "Plane-wave PAW DFT in VASP 6.6.1, with the potentials In_d, Ga_d_GW, Zn, O and H, at 450 eV, in a periodic amorphous cell of about 72 metal atoms, made self-consistent at the one k-point (¼, ¼, ¼). Each run begins with a rough one in PBEsol, which in a charged cell gives a BRMIX warning, as it starts from neutral atoms. Every run is a single point at a structure that r²SCAN relaxed in our DFT code, in a cell that a learned potential had quenched. A defect's structure is a minimum from a search about one site. It needn't be the lowest there, nor its charge the stable one. The cell has one defect for about 100 O, and a uniform background cancels any charge. Its O are matched to the perfect film's by the least movement, which also names any vacant site, and a distance from the defect is from the nearest of that site and its H. r²SCAN and LAK are meta-GGAs, and HSE06 is a screened hybrid. A shift is a core electron's binding energy, as XPS sees it, less its element's mean in the perfect cell. An initial-state shift has no hole, and is that of the depth of r²SCAN's 1s level, for the metals too. A shift with the hole comes from the cost in total energy of taking an electron from one atom's O 1s, In 3d, Ga 2p or Zn 2p shell and out of the cell, while the valence electrons relax, without spin, and the atoms and the other core electrons are held. That cost less the 1s level's depth is set against its mean over eight O, or two atoms of that metal, drawn at random from the perfect cell, and the difference is added to the initial-state shift. A defect's cell is aligned with the perfect one on the levels of the half of the atoms that lie furthest from the defect. The atoms described are any hydroxyl's O, the nearest metal to any H on metal and, where electrons are trapped, the nearby metal or pair of metals whose spheres gain most s electrons in r²SCAN. Beside an H, those must also match the metals that hold the electrons in our DFT code. If that leaves no O or no metal, the most changed one is added, which is that within 4 Å whose 1s level the defect moves most, up or down. In, Ga and Zn count as bonded to O within 2.65, 2.35 and 2.5 Å, and to H within 2.45, 2.2 and 2.25, and H to O within 1.3.", "film's_making": "The film is modelled by 8 cubic, periodic and stoichiometric cells of 180 atoms, with no surface and no hydrogen of their own. A learned potential cooled each from a melt, at 10 K/ps from 1,900 to 700 K, at no pressure. r²SCAN relaxed the cells to zero pressure, though a cube keeps a shear stress of about 1 GPa, and aged them: it put a vacancy (neutral, and +2) or a proton at each O, or a hydride beside each metal atom, relaxed, undid that and relaxed again, and kept any form that was over 0.04 eV lower with no O–O or metal–metal bond. A wider search can still find lower ones. A sputtered or ALD film isn't made so, and its structure may differ.", "known_errors": "An initial-state shift can have the wrong sign beside a defect: in our first 450 or so defects, r²SCAN's hole added 0.4 to 1.0 eV at a hydroxyl, and took 0.3 to 1.0 eV from a metal with trapped electrons, 0.2 ± 0.1 from a hydride's metal and 0.1 ± 0.2 from an O beside a vacancy. Beside a charged defect that was alone, with no free carriers, the shifts would be roughly 0.2 eV higher for each positive charge and lower for each negative one, which can be 100% of them, and that isn't added. The few drawn atoms leave the zero of the shifts with a hole unsure by about 0.04 eV, or 8% of a shift of 0.5 eV. In five defects' cells, a cutoff of 600 eV or four k-points moved r²SCAN's shifts by at most 0.01 eV, or 2% of their mean size. Between gases, such shifts were within about 5% of those of PySCF with all electrons, though each metal had only two or three gases. No larger cell was tried, and no second code has repeated a film.", "lab_check": "Against hydroxyls' measured O 1s shifts in eight crystalline hydroxides and oxyhydroxides, r²SCAN's were 14% (0.16 eV) off on average, mostly too small, which passes our bar of 25%. LAK's and HSE06's were 12% off. In amorphous InGaZnO₄, ZnGa₂O₄ and ZnAl₂O₄, seven separations of O 1s from a metal's line, less the same in that metal's own oxide, were 92% (0.23 eV) off in r²SCAN, which misses that bar, though the sources themselves scatter by 0.1 to 0.3 eV. The shifts of metal–metal bonds in GaSe and InSe had the right sign and were 33% too small, but are too few for a test. No shift at a vacancy or a hydride was checked.", "series": "XPS shifts: added H atoms in amorphous In–Ga oxide (In:Ga = 1:2)", "cell": {"name": "cell 7, site 131", "atoms_with_no_defect": "In24 Ga48 O108", "side_Å": 13.11, "film's_density_g/cm³": 5.82}, "charge": "−1", "hydrogen_is": "a hydroxyl", "atoms_within_4_Å_of_the_defect_or_described_below,_by_their_numbers_in_this_cell,_xyz_in_Å": "H 180: 0.00 0.00 0.00; O 137: 0.79 0.53 0.26; O 107: -1.46 -0.66 -0.63; Ga 48: 2.38 -0.57 0.39; In 2: 0.11 2.20 1.40; O 139: -0.14 0.64 -2.59; Ga 38: -2.51 0.90 -0.78; O 118: -1.91 2.12 0.46; In 4: -0.56 -1.38 -2.49; Ga 43: -2.05 -2.05 0.43; Ga 65: 1.19 -1.50 2.52; O 133: 2.94 0.09 -1.37; O 106: 0.95 -2.60 -1.70; O 166: 0.84 3.12 -0.46; In 17: 1.70 1.42 -2.44; O 127: -0.65 -3.22 0.77; O 79: -0.98 1.45 3.06; O 131: -2.78 -1.26 1.87; O 75: -2.55 1.95 -2.32", "about_this_form": ["Its H is bonded as at charge +1, and metals nearby trap the two further electrons. Except in Ga-rich films with no In, such forms nearly always lie over their site's form at +1 in HSE06, even with the Fermi level at the conduction edge.", "The film doesn't go back once this defect is undone, so its changes include a lasting rearrangement."], "atoms": [{"line": "O 1s of atom 137", "is": "a hydroxyl's O", "neighbours_(and_how_many_O_each_metal_has)": "Ga at 1.94 Å (4 O), In at 2.13 Å (6 O); H at 0.984 Å", "from_the_defect_Å": 0.98, "in_the_perfect_film": "Ga at 1.83 Å (4 O), Ga at 1.88 Å (4 O), In at 2.29 Å (6 O)", "moved_from_there_Å": 1.28, "initial-state_shift_in_r²SCAN_eV": 0.3, "of_which_the_change_from_the_perfect_film_eV": -0.26, "shift_with_the_hole_eV": {"r²SCAN": 0.53, "LAK": 0.59, "HSE06": 0.5}}, {"line": "Ga 2p of atom 65", "is": "a metal with a share of the trapped electrons", "neighbours": "O at 1.90, 1.94 and 2.16 Å; nearest metal Ga at 2.62 Å", "from_the_defect_Å": 3.17, "in_the_perfect_film": "O at 1.82, 1.86, 1.88 and 1.98 Å; nearest metal Ga at 3.03 Å", "moved_from_there_Å": 0.37, "s_electrons_gained_in_r²SCAN": 0.2, "initial-state_shift_in_r²SCAN_eV": 0.15, "of_which_the_change_from_the_perfect_film_eV": -0.23, "shift_with_the_hole_eV": {"r²SCAN": -0.43, "LAK": -0.39, "HSE06": -0.47}}], "other_atoms_within_4_Å": {"columns": "the atom (and its neighbours), its distance from the defect in Å, its initial-state shift in r²SCAN, and the change in that from the perfect film, in eV", "rows": ["O 107 (InGa2) 1.72 0.62 0.69", "Ga 48 (4 O) 2.48 0.00 0.10", "In 2 (6 O) 2.61 -0.20 -0.28", "O 139 (In2Ga) 2.67 0.10 0.68", "Ga 38 (4 O) 2.78 0.15 0.37", "O 118 (InGa2) 2.89 -0.03 -0.07", "In 4 (5 O, was 6 O) 2.90 -0.06 0.47", "Ga 43 (4 O) 2.93 0.31 0.43", "O 133 (In2Ga) 3.25 -0.17 -0.23", "O 106 (InGa2) 3.25 0.25 0.67", "O 166 (InGa2, was In2Ga2) 3.26 0.18 -0.27", "In 17 (4 O, was 6 O) 3.30 0.31 0.35", "O 127 (InGa2) 3.37 0.73 0.21", "O 79 (In3) 3.52 -0.51 0.01", "O 131 (InGa2) 3.58 0.29 0.28", "O 75 (InGa2) 3.96 0.30 0.16"]}, "initial-state_shifts_in_r²SCAN_of_the_cell's_107_O_other_than_a_hydroxyl's": {"mean_change_from_the_perfect_film_of_the_10_within_4_Å_eV": 0.21, "greatest_eV": {"here": 1.06, "at_the_same_sites_in_the_perfect_film": 1.1}, "number_over_+0.8_eV": {"here": 4, "at_the_same_sites_in_the_perfect_film": 2}}, "rough_addition_to_the_shifts_beside_the_defect_if_it_were_alone,_with_no_background_or_free_carriers,_as_a_point_charge_in_the_film's_calculated_static_permittivity_eV": -0.2, "mean_seconds_for_one_hole_on_16_vCPUs,_with_the_last_two_starting_from_r²SCAN's_orbitals": {"the start in PBEsol": 260, "r²SCAN": 382, "LAK": 524, "HSE06": 2901}, "run_times": ["r²SCAN ground state, with core levels and field gradients, in VASP, 2 runs (180 to 181 atoms): 566 to 808 s each on 16 vCPUs (AMD EPYC, Intel Xeon).", "single points with a core hole in r²SCAN, then LAK, then HSE06, in VASP, 2 runs (181 atoms): 3,728 to 4,409 s each on 16 vCPUs (AMD EPYC, Intel Xeon).", "LAK ground state, with core levels and field gradients, in VASP (181 atoms): 800 s on 16 vCPUs (Intel Xeon).", "HSE06 ground state, with core levels and field gradients, in VASP (181 atoms): 2,881 s on 16 vCPUs (Intel Xeon)."]}